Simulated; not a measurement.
{"formula": "HoCoSi2", "space_group": "Cmcm", "property": "Bader charges", "method": {"name": "r²SCAN, with Bader's analysis of the density", "program": "our DFT code", "known_error": "In our tests on ten compounds of lanthanides with 4f in the core, our DFT code's charge on the lanthanide was 0.03 to 0.08 e higher than VASP's, and no other element's differed by more."}, "notes": ["Sites are numbered by element in the order of the structure's list, and are given only where an element's atoms differ by 0.05 e or more.", "A Bader charge is not an oxidation state: in a salt it's usually smaller, and in an alloy it also counts how the atoms share the space.", "Our own script averages the atoms' charges, and gives any maximum of the density on a bond between two like atoms of a non-metal or metalloid to those atoms.", "Electrons between the atoms, as in an electride, count as an atom's unless the density has a maximum there.", "The remaining notes are on the crystal's structure and ground state.", "Ho is calculated as trivalent, with its 4f electrons held in the core, so their moment and levels are left out. Its PAW file is pslibrary's, regenerated with an added f projector that was set by agreement with VASP."], "values": {"mean_charges_e": {"Ho": 1.61, "Co": -1.05, "Si": -0.28}, "charges_of_unlike_sites_e": {"Si1": -0.68, "Si2": 0.12}, "mean_basin_volumes_Å3": {"Ho": 15.3, "Co": 14.7, "Si": 16.7}}, "structure": {"cell": {"a": 3.986, "b": 16.16, "c": 3.938}, "sites": [["Ho", "4c", 0, 0.1087, 0.25], ["Co", "4c", 0, 0.3213, 0.25], ["Si", "4c", 0, 0.4573, 0.25], ["Si", "4c", 0, 0.7502, 0.25]], "relaxed_in": "r²SCAN", "starting_structure": "a measured one from the Crystallography Open Database"}, "ground_state": {"method": "r²SCAN", "program": "our DFT code", "energy_above_hull_meV_per_atom": 0, "magnetic_order_without_4f_moments": "none"}, "run_times": {"this_property": ["Our DFT code, r²SCAN single point with Bader charges (8 atoms, 720 k-points): 29 s on 4 vCPUs (AMD EPYC)."]}}